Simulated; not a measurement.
{"material": "amorphous SiO₂/largely crystalline HfO₂ with an oxide layer of 50% Ga and 50% Po", "family": "dipole layers between amorphous silica and largely crystalline hafnia", "design": {"dopant": "Ga", "codopant": "Po", "share": 50}, "added_cations_1e14_per_cm2": {"Ga": 3.63, "Po": 3.63}, "method": "Learned potentials made this structure. NEP89 quenched the two films, and PET-MAD relaxed them, and then, with every mass set to 25 u, melted the middle of the stack at 5000 K, held it at 3200 K for 4.5 ps, cooled it to 1400 K in 9 ps and then to 100 K, and relaxed it. r²SCAN at 500 eV (PAW, Γ point, dipole correction) then relaxed it for up to 12 steps, towards 0.12 eV/Å. Atoms tagged 0 stayed where the potentials put them, and those tagged 2 moved as one body. The undoped stacks' and crystalline oxides' values were calculated beforehand in the DFT code, with the same PAW files. A threshold shift is the vacuum step of a blank, which is the same stack with a layer of HfO₂, less this stack's.", "check_against_measurements": "This method missed its check: for six elements, differences between mean shifts were 0.32 V off, where 0.25 was allowed and predicting no change gives 0.44. That supports a large change's direction, and not its size. The other quantities are unchecked. No measured shift was compared for Ga. No measured shift was compared for Po.", "limits": "There is no silicon channel, gate metal or fixed charge, and the layer was put at the interface by hand. The potentials have no explicit long-range electrostatics. PET-MAD's energies favour large dipoles more than r²SCAN's do, so it probably exaggerates differences between layers. The slab's free faces can set its gap. The melt's height is fixed by an assumed volume for each oxide, which the added thickness mostly repeats.", "note": "This is one small glass. Its step scatters from glass to glass by 0.6 to 1.2 V, depending on the layer, so only the mean of many is a prediction. A state's shares are as the DFT code divides it among the atoms, and another division would give other shares.", "zero_of_the_shifts": "The blank only adds HfO₂ to HfO₂, which should shift nothing, yet its vacuum step lies 0.26 ± 0.05 V from that of the stack with no layer, for an unknown cause. So the zero of these shifts is unsure by about that much, and those from the blank were mostly more negative than the measured ones.", "threshold_shift_of_all_cells_V": {"mean": -0.516, "standard_error": 0.066, "cells": 127, "mean_from_the_stack_with_no_layer": -0.252}, "r2SCAN": {"vacuum_step_hafnia_less_silica_eV": -1.32, "slab_gap_eV": 3.189, "highest_filled_state_shares": {"Si": 0.0, "O": 0.88, "Hf": 0.02, "Ga": 0.01, "Po": 0.08}, "lowest_empty_state_shares": {"Si": 0.03, "O": 0.46, "Hf": 0.04, "Ga": 0.01, "Po": 0.46}, "threshold_shift_V": -0.592, "largest_force_left_eV_per_angstrom": 0.068, "dopants": {"Ga": {"effective_coordination_number": 4.23, "oxygen_bond_angstrom": 1.887, "share_of_its_oxygens_on_Si": 0.5, "share_of_its_oxygens_on_Hf": 0.62}, "Po": {"effective_coordination_number": 4.15, "oxygen_bond_angstrom": 2.146, "share_of_its_oxygens_on_Si": 0.37, "share_of_its_oxygens_on_Hf": 0.63}}, "Si_O_Si_bridges": 40, "oxygens_on_one_Si": 16, "O_O_bonds": 0}, "structure_from_the_learned_potentials": {"cell_angstrom": [10.5, 10.5, 29.0], "elements": "Si Si O O O O Si Si O Si Si Si O O Si O O O O O Si Si Si O Si Si O O Si Si O Si O O O O O Si Si O O O O O O O O O O O Si O Si O O O Si O O O Si O O O O O O O O Si Si O O O O O O O O Hf Hf O Hf Hf O O Hf O O Hf Hf O O O Hf O O O O O O O Hf O O Hf Hf Hf Hf O O Hf Hf O O O Hf Hf O O O O O O Hf O O Hf Hf O O O O Hf O O Hf O O O Hf O Hf O O O Ga O O Ga O O Po O Po O Po Ga O O O O Po Ga O O", "tags": "0101000101110111110101010110000011101111000110111011010110100001100110101222221122222221122112121212111111122221122122211121221212122111112211111111111111111111111111", "positions_angstrom": [[0.085, 1.847, 6.272], [1.073, 8.162, 9.304], [5.733, 1.923, 8.934], [7.096, 2.802, 15.173], [9.48, 2.924, 5.64], [9.494, 8.159, 6.211], [8.336, 3.964, 6.267], [10.27, 9.559, 11.414], [6.788, 7.422, 5.982], [3.529, 4.096, 11.118], [6.913, 1.371, 9.859], [0.287, 1.52, 13.274], [6.843, 3.628, 5.693], [6.22, 2.974, 18.733], [4.544, 6.873, 11.011], [4.466, 5.321, 10.607], [5.622, 6.961, 12.237], [8.206, 6.279, 13.337], [8.656, 5.58, 6.163], [9.212, 9.346, 10.159], [0.212, 9.227, 6.563], [1.847, 5.008, 15.281], [4.4, 2.756, 8.539], [8.515, 3.512, 12.932], [8.275, 7.118, 6.643], [8.911, 7.802, 9.603], [1.197, 9.049, 10.694], [4.267, 8.167, 5.2], [3.259, 9.254, 5.95], [3.869, 7.798, 8.319], [1.657, 8.867, 5.839], [5.261, 3.991, 5.954], [0.643, 1.565, 17.041], [8.213, 7.265, 10.925], [3.114, 7.324, 11.634], [4.216, 2.88, 5.328], [9.478, 7.666, 15.763], [6.145, 10.246, 12.245], [8.595, 5.979, 11.789], [3.556, 3.094, 9.853], [1.594, 2.156, 5.722], [10.28, 0.24, 6.076], [2.362, 7.375, 8.746], [4.789, 7.789, 9.68], [10.474, 0.579, 11.953], [8.092, 7.309, 8.264], [8.303, 1.394, 9.023], [4.036, 3.392, 12.481], [7.097, 2.404, 11.08], [3.715, 9.208, 7.521], [8.248, 3.462, 11.351], [10.003, 8.67, 12.745], [5.203, 6.975, 5.879], [10.138, 5.464, 11.794], [8.313, 3.641, 7.848], [6.388, 0.047, 10.653], [5.476, 6.666, 13.828], [0.012, 2.103, 7.873], [10.376, 7.088, 9.455], [4.516, 6.73, 7.319], [3.172, 1.799, 5.999], [5.078, 5.465, 5.254], [3.427, 1.845, 7.61], [5.119, 9.478, 16.897], [9.512, 3.272, 10.261], [3.462, 0.288, 5.443], [4.916, 3.97, 7.566], [4.584, 9.699, 12.368], [9.545, 1.495, 14.325], [9.313, 2.744, 8.741], [0.839, 4.549, 12.377], [0.502, 9.185, 8.181], [1.71, 6.489, 16.01], [4.364, 4.303, 21.987], [1.887, 2.548, 23.745], [4.696, 6.053, 23.799], [9.946, 2.546, 23.799], [1.887, 6.05, 23.746], [9.09, 4.331, 18.152], [8.45, 8.301, 13.982], [3.253, 9.55, 22.272], [7.136, 9.551, 23.743], [5.841, 7.799, 23.373], [0.59, 4.295, 23.374], [4.364, 0.801, 21.988], [1.836, 7.8, 21.786], [0.589, 7.796, 23.373], [2.843, 7.946, 18.103], [0.474, 9.692, 19.474], [0.592, 0.796, 23.375], [8.504, 9.549, 22.272], [0.881, 5.743, 18.863], [6.151, 5.686, 19.13], [9.616, 0.797, 21.987], [4.347, 2.37, 18.314], [7.086, 7.796, 21.786], [5.256, 8.003, 19.406], [1.887, 9.548, 23.745], [5.879, 5.084, 14.191], [7.138, 6.052, 23.746], [0.807, 4.266, 16.31], [3.514, 4.29, 18.326], [7.595, 4.297, 19.541], [4.678, 6.782, 16.726], [5.374, 0.657, 19.175], [1.389, 7.846, 19.54], [1.857, 4.218, 19.664], [3.253, 6.052, 22.272], [5.839, 0.799, 23.374], [4.695, 9.549, 23.799], [7.134, 2.548, 23.744], [4.259, 9.578, 18.651], [2.124, 0.6, 16.038], [9.947, 6.047, 23.797], [1.836, 4.299, 21.789], [8.848, 5.044, 15.718], [8.503, 2.546, 22.273], [8.504, 6.047, 22.272], [4.693, 2.552, 23.8], [7.964, 9.562, 20.008], [3.219, 2.438, 20.086], [3.008, 6.136, 20.19], [9.614, 4.295, 21.988], [8.335, 2.535, 20.24], [3.253, 2.551, 22.272], [7.086, 0.798, 21.788], [0.687, 2.633, 19.582], [5.838, 4.3, 23.375], [10.152, 5.936, 16.993], [7.084, 4.301, 21.789], [6.48, 7.586, 14.738], [1.836, 0.801, 21.787], [9.614, 7.798, 21.985], [7.231, 7.657, 19.614], [7.505, 7.882, 17.645], [3.909, 1.984, 16.289], [7.336, 0.969, 19.507], [2.889, 0.631, 18.118], [4.365, 7.801, 21.985], [9.946, 9.547, 23.798], [1.545, 0.838, 19.686], [10.22, 7.643, 18.233], [4.328, 6.187, 18.636], [2.905, 9.527, 20.217], [8.102, 9.937, 15.214], [1.599, 1.04, 14.139], [6.109, 8.043, 16.487], [7.268, 9.213, 12.695], [7.65, 4.918, 11.02], [7.816, 4.499, 14.339], [1.266, 5.21, 13.794], [8.396, 1.22, 17.833], [9.447, 2.693, 16.713], [8.423, 6.105, 20.181], [2.942, 8.785, 13.079], [2.023, 4.643, 11.289], [4.759, 3.122, 14.46], [7.705, 1.138, 14.435], [3.353, 4.45, 15.231], [0.606, 2.98, 12.671], [3.928, 7.19, 14.192], [0.944, 9.507, 16.428], [9.542, 9.287, 17.09], [3.106, 7.722, 16.147], [3.076, 9.345, 15.226], [6.258, 0.99, 13.301]]}, "structure_after_r2SCAN": {"cell_angstrom": [10.5, 10.5, 29.0], "elements": "Si Si O O O O Si Si O Si Si Si O O Si O O O O O Si Si Si O Si Si O O Si Si O Si O O O O O Si Si O O O O O O O O O O O Si O Si O O O Si O O O Si O O O O O O O O Si Si O O O O O O O O Hf Hf O Hf Hf O O Hf O O Hf Hf O O O Hf O O O O O O O Hf O O Hf Hf Hf Hf O O Hf Hf O O O Hf Hf O O O O O O Hf O O Hf Hf O O O O Hf O O Hf O O O Hf O Hf O O O Ga O O Ga O O Po O Po O Po Ga O O O O Po Ga O O", "tags": "0101000101110111110101010110000011101111000110111011010110100001100110101222221122222221122112121212111111122221122122211121221212122111112211111111111111111111111111", "positions_angstrom": [[0.085, 1.847, 6.272], [1.081, 8.172, 9.299], [5.733, 1.923, 8.934], [7.12, 2.85, 15.129], [9.48, 2.924, 5.64], [9.494, 8.159, 6.211], [8.336, 3.964, 6.267], [10.274, 9.606, 11.369], [6.788, 7.422, 5.982], [3.504, 4.105, 11.082], [6.919, 1.38, 9.846], [0.284, 1.576, 13.204], [6.843, 3.628, 5.693], [6.228, 3.089, 18.552], [4.544, 6.875, 10.981], [4.472, 5.316, 10.608], [5.639, 6.994, 12.186], [8.212, 6.318, 13.297], [8.656, 5.58, 6.163], [9.206, 9.374, 10.135], [0.212, 9.227, 6.563], [1.872, 5.074, 15.185], [4.4, 2.756, 8.539], [8.51, 3.555, 12.898], [8.275, 7.118, 6.643], [8.908, 7.83, 9.588], [1.207, 9.09, 10.672], [4.267, 8.167, 5.2], [3.259, 9.254, 5.95], [3.869, 7.798, 8.319], [1.657, 8.867, 5.839], [5.261, 3.991, 5.954], [0.654, 1.637, 16.911], [8.193, 7.304, 10.905], [3.115, 7.345, 11.586], [4.216, 2.88, 5.328], [9.506, 7.735, 15.693], [6.153, 10.29, 12.228], [8.576, 6.01, 11.746], [3.54, 3.089, 9.837], [1.594, 2.156, 5.722], [10.28, 0.24, 6.076], [2.362, 7.375, 8.746], [4.802, 7.797, 9.662], [10.445, 0.638, 11.889], [8.092, 7.309, 8.264], [8.313, 1.395, 9.022], [3.974, 3.381, 12.449], [7.104, 2.42, 11.064], [3.715, 9.208, 7.521], [8.241, 3.491, 11.319], [10.045, 8.72, 12.71], [5.203, 6.975, 5.879], [10.12, 5.51, 11.734], [8.313, 3.641, 7.848], [6.385, 0.067, 10.635], [5.482, 6.713, 13.774], [0.012, 2.103, 7.873], [10.375, 7.111, 9.472], [4.516, 6.73, 7.319], [3.172, 1.799, 5.999], [5.078, 5.465, 5.254], [3.427, 1.845, 7.61], [5.132, 9.62, 16.757], [9.512, 3.291, 10.251], [3.462, 0.288, 5.443], [4.916, 3.97, 7.566], [4.6, 9.735, 12.37], [9.559, 1.542, 14.283], [9.313, 2.744, 8.741], [0.83, 4.608, 12.308], [0.502, 9.185, 8.181], [1.736, 6.561, 15.899], [4.346, 4.418, 21.83], [1.869, 2.662, 23.588], [4.678, 6.168, 23.642], [9.928, 2.66, 23.642], [1.869, 6.165, 23.588], [9.111, 4.42, 18.046], [8.482, 8.339, 13.935], [3.235, 9.664, 22.115], [7.118, 9.666, 23.586], [5.823, 7.914, 23.216], [0.572, 4.41, 23.217], [4.346, 0.916, 21.831], [1.818, 7.915, 21.629], [0.571, 7.911, 23.216], [2.846, 8.056, 17.956], [0.483, 9.816, 19.25], [0.574, 0.911, 23.218], [8.486, 9.663, 22.115], [0.921, 5.834, 18.684], [6.16, 5.803, 19.002], [9.598, 0.912, 21.83], [4.365, 2.473, 18.163], [7.068, 7.911, 21.629], [5.261, 8.121, 19.267], [1.869, 9.663, 23.588], [5.89, 5.139, 14.151], [7.12, 6.166, 23.589], [0.831, 4.334, 16.204], [3.551, 4.397, 18.189], [7.599, 4.405, 19.399], [4.711, 6.898, 16.613], [5.37, 0.77, 19.042], [1.403, 7.95, 19.396], [1.882, 4.319, 19.505], [3.234, 6.167, 22.115], [5.821, 0.914, 23.217], [4.677, 9.664, 23.642], [7.116, 2.663, 23.587], [4.265, 9.685, 18.511], [2.114, 0.658, 15.921], [9.929, 6.161, 23.64], [1.818, 4.414, 21.632], [8.88, 5.06, 15.643], [8.485, 2.661, 22.116], [8.485, 6.162, 22.114], [4.675, 2.667, 23.643], [7.976, 9.676, 19.845], [3.213, 2.54, 19.928], [3.001, 6.26, 20.033], [9.596, 4.41, 21.831], [8.324, 2.636, 20.082], [3.235, 2.666, 22.115], [7.068, 0.913, 21.63], [0.697, 2.754, 19.398], [5.82, 4.415, 23.218], [10.178, 6.035, 16.882], [7.065, 4.415, 21.632], [6.495, 7.654, 14.65], [1.818, 0.916, 21.63], [9.596, 7.913, 21.828], [7.23, 7.76, 19.474], [7.512, 8.006, 17.517], [3.947, 2.076, 16.136], [7.332, 1.073, 19.352], [2.909, 0.733, 17.965], [4.347, 7.916, 21.828], [9.928, 9.661, 23.642], [1.553, 0.956, 19.522], [10.2, 7.728, 18.157], [4.348, 6.295, 18.505], [2.887, 9.638, 20.056], [8.118, 9.977, 15.175], [1.621, 1.089, 14.013], [6.123, 8.189, 16.365], [7.31, 9.288, 12.663], [7.631, 4.944, 10.986], [7.808, 4.551, 14.287], [1.275, 5.293, 13.704], [8.39, 1.297, 17.671], [9.473, 2.802, 16.619], [8.424, 6.211, 20.033], [2.953, 8.821, 12.988], [2.005, 4.678, 11.215], [4.774, 3.174, 14.37], [7.71, 1.172, 14.414], [3.369, 4.504, 15.109], [0.588, 3.046, 12.627], [3.936, 7.236, 14.113], [0.924, 9.592, 16.29], [9.566, 9.387, 17.034], [3.123, 7.796, 16.02], [3.075, 9.409, 15.101], [6.25, 1.042, 13.285]]}, "run_times": ["melt and quench of 2 cells with the learned potential PET-MAD, 64 runs (166 atoms): 2,006 to 6,921 s each on 4 vCPUs (AMD EPYC, Intel Xeon).", "r²SCAN relaxation, 128 runs (166 atoms): 451 to 1,874 s each on 16 vCPUs (AMD EPYC, Intel Xeon).", "HSE06 single point, 4 runs (166 atoms): 658 to 1,834 s each on 16 vCPUs (AMD EPYC, Intel Xeon)."]}